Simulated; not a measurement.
{"formula": "BaSrIr2", "space_group": "Amm2", "property": "plasma frequency and Fermi velocity", "method": {"name": "r²SCAN", "program": "The DFT code and BoltzTraP2 26.3.1", "known_error": "In our tests on 28 metals, its plasma frequencies missed the measured ones by 13% in the median and were mostly too high, most of all in the magnets Fe and FeSn, at 1.7 and 2.6 times the measured."}, "notes": ["BoltzTraP2 interpolated the bands from 1956 irreducible k-points. The sums over the Fermi surface are at 300 K, without spin–orbit coupling. The plasma frequency is Drude's, unscreened. All electrons are taken to have one mean free path λ, which isn't calculated. Correlations that make electrons heavier are left out."], "structure": {"cell": {"a": 4.562, "b": 4.89, "c": 10.582}, "sites": [["Ba", "2a", 0, 0, 0], ["Sr", "2b", 0.5, 0, 0.2925], ["Ir", "2a", 0, 0, 0.6891], ["Ir", "2b", 0.5, 0, 0.6167]], "relaxed_in": "r²SCAN", "starting_structure": "a calculated one from the Alexandria database"}, "values": {"plasma_frequency_eV": 2.74, "rms_fermi_velocity_1e5_m_per_s": 4.49, "resistivity_times_mean_free_path_1e-16_ohm_m2": 30.6, "lowest_plasma_frequency_eV": 2.16, "highest_plasma_frequency_eV": 3.56, "resistivity_times_mean_free_path_along_best_axis_1e-16_ohm_m2": 19.5, "resistivity_times_mean_free_path_along_worst_axis_1e-16_ohm_m2": 48.1}, "ground_state": {"method": "r²SCAN", "program": "dft", "energy_above_hull_meV_per_atom": 36, "magnetic_order": "none"}, "notes_on_the_results": {"notes": ["The plasma frequency is 3.56 eV along a, 2.26 along c and 2.16 along b, with a root mean square of 2.74. On their own k-mesh, these sums have 0.42 states per eV and atom at the Fermi level.", "The resistivity times λ is 19.5 × 10⁻¹⁶ Ω m² along a, 38.5 along c and 48.1 along b, with a harmonic mean of 30.6."]}, "run_times": {"this_property": ["r²SCAN single point with band energies, 5 runs (4 atoms, 420 k-points): from 19 s (bands at 117 k-points) to 38 s (bands at 320 k-points) on 4 vCPUs (AMD EPYC), summing to 2.5 min.", "r²SCAN single point with band energies, 2 runs (4 atoms, 420 k-points): 12 s (bands at 736 k-points) and 25 s (bands at 1,956 k-points) on 16 vCPUs.", "BoltzTraP2, band interpolation and Boltzmann transport, 4 runs (4 atoms, 2 bands): from 3 s (117 irreducible k-points) to 21 s (1,956 irreducible k-points) on 4 vCPUs, summing to 32 s.", "Together these used 22 vCPU-minutes."]}}